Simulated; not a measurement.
{"formula": "Li2Cu5Si4O14", "space_group": "P-1", "property": "magnetic ground state among collinear orders", "method": {"name": "r²SCAN", "program": "dft", "known_error": "On insulators without a U in our tests, it told rightly whether a magnet has a net moment or is an antiferromagnet in 124 of 135, missed measured ordered moments by 0.4 μB on average, and gave an order to 9 of 22 that really have none. Its competing phases and elements may have used one too. Put on one zero, their energies agreed within 0.13 meV per atom in nine of ten, but about one magnetic run in fifty ended in another state."}, "notes": ["The moments are spins alone, and a site's is that within a sphere whose radius is about 0.4 of its atom's shortest bond.", "A label such as Cu1 counts that element's sites, in the structure's order."], "caution": "Some of these results are doubtful; see the notes after them.", "structure": {"cell": {"a": 5.455, "b": 7.409, "c": 7.764, "alpha": 114.82, "beta": 90.16, "gamma": 106.26}, "sites": [["Li", "2i", 0.2341, 0.1097, 0.4483], ["Cu", "1a", 0, 0, 0], ["Cu", "2i", 0.0799, 0.3888, 0.8147], ["Cu", "2i", 0.3328, 0.4238, 0.2868], ["Si", "2i", 0.1997, 0.7853, 0.5975], ["Si", "2i", 0.4961, 0.2277, 0.8589], ["O", "2i", 0.0312, 0.1854, 0.2661], ["O", "2i", 0.1046, 0.8241, 0.4214], ["O", "2i", 0.2091, 0.6495, 0.0394], ["O", "2i", 0.2893, 0.5824, 0.5459], ["O", "2i", 0.3025, 0.2272, 0.018], ["O", "2i", 0.4098, 0.3366, 0.7324], ["O", "2i", 0.4643, 0.9831, 0.7165]], "relaxed_in": "r²SCAN", "starting_structure": "a measured one from the Crystallography Open Database"}, "values": {"magnetic_order": "antiferromagnetic", "kind_of_order_is_decided_in_this_method": true, "net_moment_μB_per_formula_unit": 0.0, "site_moments_μB": {"Cu1": [0.68, -0.68], "Cu2": [0.69, -0.69], "Cu3": [0.69, -0.69], "O2": [0.06, -0.06], "O3": [0.11, -0.11], "O4": [0.06, -0.06], "O6": [0.11, -0.11]}, "list_of_orders": [{"order": "the ground state's order (spins opposed in none of the Cu2–Cu2 pairs at 2.93 Å, all of the Cu1–Cu3 pairs at 2.99 Å, all of the Cu2–Cu3 pairs at 3.20 Å, none at 3.36 Å and all of the Cu3–Cu3 pairs at 3.37 Å)", "energy_meV_per_magnetic_atom": -10.0}, {"order": "spins opposed in none of the Cu2–Cu2 pairs at 2.93 Å, all of the Cu1–Cu3 pairs at 2.99 Å, none of the Cu2–Cu3 pairs at 3.20 Å, none at 3.36 Å and all of the Cu3–Cu3 pairs at 3.37 Å", "energy_meV_per_magnetic_atom": -8.6}, {"order": "spins opposed in none of the Cu2–Cu2 pairs at 2.93 Å, all of the Cu1–Cu3 pairs at 2.99 Å, all of the Cu2–Cu3 pairs at 3.20 Å, none at 3.36 Å and none of the Cu3–Cu3 pairs at 3.37 Å", "energy_meV_per_magnetic_atom": -8.3}, {"order": "spins opposed in all of the Cu2–Cu2 pairs at 2.93 Å, all of the Cu1–Cu3 pairs at 2.99 Å, all of the Cu2–Cu3 pairs at 3.20 Å, all at 3.36 Å and none of the Cu3–Cu3 pairs at 3.37 Å", "energy_meV_per_magnetic_atom": -7.1}, {"order": "parallel spins", "energy_meV_per_magnetic_atom": 0}]}, "ground_state": {"method": "r²SCAN", "program": "dft", "energy_above_hull_meV_per_atom": 42}, "notes_on_the_results": {"notes": ["By their coarse meshes of k-points, the list's energies can be several meV off.", "Spins are parallel out to 2.93 Å, and opposed in all of the Cu1–Cu3 pairs at 3.01 Å and in all of the Cu2–Cu3 pairs at 3.21 Å. The spins form alternating (100) layers, 1.7 Å apart.", "This is the lowest state found from 39 collinear starts. The list's distances and energies, per Cu, are from rougher runs with fewer k-points, on the structure relaxed from parallel spins. With the two compared states relaxed and with the full k-points, this state lies 10.7 meV per Cu below parallel spins. The list leaves out further states, from −7.0 up.", "Without a U, the gap in r²SCAN of a compound with moments on an open d shell can be several times too narrow."]}}